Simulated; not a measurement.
{"material": "amorphous HfSiO₄", "defect": "La in place of Hf", "method": "These results are calculated by density functional theory, in the hybrid HSE06 unless a key names another functional. The film is modelled by 6 periodic cells, with no surface, which were chosen from 8 for a low energy, a wide gap and few dangling bonds. First the learned potential PET-MAD-S 1.6 quenched them from the melt at about 70 K/ps, with springs to keep hot anions from pairing. r²SCAN then aged each by keeping whichever of over 100 local disturbances lowered it, and r²SCAN+rVV10 relaxed it to zero stress. Plain r²SCAN then relaxed its atoms once more. Each site is a random Hf atom of a cell. The film only relaxes about the defect, and isn't melted or annealed with it, so an impurity that was there during growth may be bonded otherwise. Our plane-wave PAW DFT code relaxed each charge at fixed volume and spin, first in r²SCAN (500 eV) from distorted starts and from the neighbouring charges' structures, and then in HSE06 (450 eV) from the best of those, at Γ. Spin–orbit coupling and zero-point motion are left out. Charged cells have Kumagai and Oba's correction, and vertical levels that of Gake et al., both in our own code, with the film's dielectric constants from perturbation theory in r²SCAN, at Γ in one to three of its cells.", "known_error": "In our tests, mostly on vacancies, H and main-group guests in oxides and nitrides, a site's thermodynamic level in HSE06 moved by 0.05 eV in VASP at the same structures (root mean square), by 0.2 in a cell four times as large, and by 0.2 with 60% more starts, which moved a mean of six sites by 0.1. Most hardly moved, and a few by 1 eV or more. Those starts moved HSE06's vertical levels by 0.4 eV, and formation energies in both HSE06 and r²SCAN by 0.2, apart from two sites in Si₃N₄. Where we compared them, HSE06's gaps of such cells lay from about 1.5 eV under measured ones (SiO₂ and AlN) to about 1 over (Nb₂O₅), so whether a level near an edge is in a real film's gap isn't settled.", "check_against_measurements": "In HSE06, eleven vertical levels in amorphous oxides were 0.9 eV from measured absorption, photoemission and detrapping energies (root mean square), which misses our bar of 0.6, though an absorption also has the attraction that these leave out. The error in a change was 1.2 eV, against 2.1 for predicting none. HSE06's thermodynamic levels in two silicate glasses failed against redox potentials in melts: under 80% of pairs were in order, and changes were worse than predicting none. A melt compensates each charge and these cells don't, and the errors follow the defect's charge, by about 1 eV for each unit.", "definitions": "A level is the Fermi level at which two relaxed charges are equal in energy, whatever barrier lies between them. A vertical level keeps the atoms of its first charge, and has no attraction between electron and hole. Each method's edges are its own highest filled and lowest empty levels of the same cell with nothing added. They can be tail states, and they and the film's own traps can lie on the miscoordinated atoms that a fast quench leaves. U is the level at which a charge gains an electron less that at which it loses one. It is given only at sites where every carrier is on or beside the defect, and the spin on the La changes in both steps with no bond between anions made or broken, so its mean needn't be the difference of the mean levels. A carrier counts as spread if under about half of it lies in a sphere of 15 atoms' volume. So small a cell can't hold a shallow, hydrogen-like state. A state with no unpaired electron is spin-restricted. Each method has its own state of each charge, which is the lowest that it found, except that one with a spread carrier has to be 0.7 eV lower to count, and one with a carrier trapped elsewhere 0.5 eV. Charges that weren't tried can be lower, as the film itself can trap further carriers. A bond is any contact within 0.45 Å of the covalent radii's sum that no third atom bridges at over 80°. Formation energies have the Fermi level at the method's own valence edge, and exchange atoms with double hcp La and hcp Hf. They leave out what the glass itself gained, where undoing the defect shows a gain. If the La held all the change, its formal valence would be the charge plus 4. An atom's spin or share is that in its Voronoi cell.", "charges_tried": ["0", "−1"], "site": "2 of 6", "place_angstrom": [1.45, 8.65, 7.02], "bonds_of_the_Hf_that_was_there_in_r2scan": "O at 1.95, O at 2.04, O at 2.08, O at 2.09, O at 2.12, O at 2.25 Å", "the_host_cells_atoms_by_number_of_bonds_in_r2scan": {"Hf": {"5": 3, "6": 8, "7": 5, "8": 2}, "O": {"2": 35, "3": 32, "4": 5}, "Si": {"4": 18}}, "structure_before_relaxing_made_from_the_r2scan_host": {"lattice_angstrom": [[11.216, -0.168, -0.146], [-0.168, 11.274, -0.493], [-0.139, -0.49, 11.715]], "positions_angstrom": {"Hf1": [1.93, 1.25, 8.39], "Hf2": [2.91, 9.06, 1.54], "Hf3": [10.09, 8.39, 4.92], "Hf4": [0.16, 4.84, 1.02], "Hf5": [9.53, 5.81, 10.0], "Hf6": [2.87, 10.13, 9.76], "Hf7": [6.29, 4.38, 2.33], "Hf8": [3.73, 6.86, 9.02], "Hf9": [10.75, 9.46, 1.72], "Hf10": [5.75, 0.67, 1.84], "Hf11": [9.83, 2.53, 3.53], "Hf12": [9.43, 9.12, 8.58], "Hf13": [6.83, 5.53, 8.17], "Hf14": [1.08, 7.36, 10.75], "Hf15": [6.08, 7.21, 0.32], "Hf16": [0.97, 0.13, 5.03], "Hf17": [6.47, 8.53, 9.3], "O18": [9.74, 5.62, 2.14], "O19": [7.27, 0.01, 6.18], "O20": [1.06, 9.47, 5.3], "O21": [1.35, 10.7, 2.19], "O22": [5.61, 6.73, 10.04], "O23": [9.31, 8.12, 2.23], "O24": [11.22, 6.27, -0.28], "O25": [7.49, 9.39, 7.6], "O26": [4.58, 8.04, 1.12], "O27": [2.6, 1.83, 1.89], "O28": [9.45, 2.21, 8.17], "O29": [4.78, 4.81, 3.42], "O30": [7.71, 4.03, 3.76], "O31": [6.89, 4.81, 6.34], "O32": [3.09, 2.79, 7.92], "O33": [0.94, 1.02, 6.74], "O34": [7.64, 3.45, 0.33], "O35": [2.51, 5.75, 4.5], "O36": [10.19, -0.3, 8.95], "O37": [7.93, 9.89, 9.94], "O38": [8.47, 1.25, 4.09], "O39": [7.17, 4.47, 9.86], "O40": [9.7, 3.88, 11.03], "O41": [3.83, 0.64, 9.33], "O42": [7.16, 6.43, 2.04], "O43": [5.62, 9.14, 5.75], "O44": [0.48, 1.97, 9.48], "O45": [6.55, 2.37, 5.43], "O46": [9.89, 2.95, 1.48], "O47": [4.76, 4.96, 8.35], "O48": [11.25, 4.01, 7.08], "O49": [0.69, 6.78, 6.68], "O50": [2.0, 0.77, -0.49], "O51": [8.05, 7.11, 8.97], "O52": [5.71, 2.35, 10.27], "O53": [11.26, 1.35, 3.76], "O54": [1.95, -0.84, 8.53], "O55": [7.51, 0.28, 1.08], "O56": [3.42, 7.96, 6.87], "O57": [9.55, 10.2, 0.39], "O58": [0.28, 7.05, 3.86], "O59": [8.51, 6.8, -0.02], "O60": [8.97, 4.82, 8.13], "O61": [2.76, 0.8, 4.42], "O62": [4.92, 6.66, 5.15], "O63": [4.0, 4.26, 5.93], "O64": [10.4, 7.92, 9.88], "O65": [4.52, 8.95, 9.31], "O66": [2.79, 6.28, 10.58], "O67": [2.41, 8.95, 11.32], "O68": [0.91, 8.43, 1.08], "O69": [9.02, 3.35, 5.86], "O70": [3.8, 10.9, 1.83], "O71": [0.2, 5.91, 9.16], "O72": [5.77, 7.29, 7.58], "O73": [6.1, 0.27, 3.76], "O74": [1.98, 8.13, 9.0], "O75": [10.45, 9.96, 3.64], "O76": [1.57, 5.7, 2.08], "O77": [9.32, 1.36, 10.7], "O78": [4.89, 0.57, -0.14], "O79": [2.42, 5.34, 7.86], "O80": [9.3, 6.49, 4.73], "O81": [10.82, 4.25, 3.93], "O82": [3.54, 2.85, -0.38], "O83": [6.97, 9.04, -0.13], "O84": [8.25, 8.99, 5.14], "O85": [5.72, 2.57, 1.97], "O86": [-0.79, 8.85, 7.06], "O87": [5.74, 5.06, 0.31], "O88": [2.63, 7.98, 3.17], "O89": [1.11, 3.29, 0.37], "Si90": [7.08, 0.92, 4.85], "Si91": [2.23, 2.15, 0.32], "Si92": [10.29, 5.73, 3.76], "Si93": [9.19, 3.06, 0.0], "Si94": [7.47, 3.69, 5.36], "Si95": [4.91, 7.8, 6.26], "Si96": [8.21, -0.95, 0.35], "Si97": [8.7, 6.79, 1.59], "Si98": [3.6, 4.21, 7.48], "Si99": [6.42, 3.61, 10.97], "Si100": [4.05, 5.35, 4.75], "Si101": [7.13, 9.71, 6.02], "Si102": [10.17, 1.27, 9.29], "Si103": [1.81, 6.64, 3.36], "Si104": [4.61, 1.87, -1.09], "Si105": [2.7, 0.56, 2.85], "Si106": [0.77, 5.55, 7.69], "Si107": [9.69, 3.58, 7.34], "La108": [1.45, 8.65, 7.02]}}, "gap_in_hse06_ev": 6.01, "gap_in_r2scan_ev": 4.84, "levels": [{"charges": "0/−1", "above_valence_edge_in_hse06_ev": 1.76, "below_conduction_edge_in_hse06_ev": 4.25, "above_valence_edge_in_r2scan_ev": 0.97, "notes_on_hse06": ["Here the spin changes on the atoms beside the La, and hardly on the La itself."]}], "vertical_levels": [{"from_charge": "0", "to_charge": "−1", "above_valence_edge_in_hse06_ev": 3.61, "below_conduction_edge_in_hse06_ev": 2.4}, {"from_charge": "−1", "to_charge": "0", "above_valence_edge_in_hse06_ev": 0.28, "below_conduction_edge_in_hse06_ev": 5.73}], "states_in_hse06": [{"charge": "0", "unpaired_electrons": 1, "carriers": "on or beside the defect", "lowest_of_the_charges_tried_at_fermi_levels": "below 1.76 eV", "formation_energy_in_r2scan_ev": 2.95, "bonds_of_the_added_La": "O at 2.26, O at 2.36, O at 2.37, O at 2.40, O at 2.42, O at 2.54 Å", "atoms_with_most_spin": [{"atom": "O20", "spin": 0.93, "from_the_added_atom_angstrom": 2.4, "bonds": "Hf at 2.12, La at 2.42 Å"}], "other_minima": [{"uncorrected_energy_over_this_in_hse06_ev": 0.12, "unpaired_electrons": 1}, {"uncorrected_energy_over_this_in_hse06_ev": 0.71, "unpaired_electrons": 1}], "unpaired_electrons_tried_in_either_method": [1], "starts": {"HSE06": 3, "r²SCAN": 10}, "largest_force_ev_per_angstrom": 0.027, "relaxed_positions_of_atoms_that_moved_over_0.15_angstrom": {"Hf3": [9.49, 8.37, 4.72], "Hf16": [1.09, 0.33, 4.96], "O19": [7.06, 0.07, 6.22], "O20": [2.19, 9.97, 4.94], "O23": [9.3, 8.14, 2.43], "O27": [2.54, 1.86, 1.62], "O28": [9.28, 2.12, 8.2], "O35": [2.59, 5.88, 4.5], "O41": [3.97, 0.6, 9.26], "O43": [5.32, 9.21, 5.99], "O48": [11.19, 3.8, 7.23], "O49": [0.47, 6.48, 6.68], "O50": [2.03, 0.93, -0.81], "O53": [11.09, 1.26, 3.67], "O56": [3.51, 7.49, 7.02], "O57": [9.54, 10.1, 0.5], "O61": [2.69, 1.23, 4.18], "O64": [10.41, 7.94, 9.72], "O72": [5.95, 7.25, 7.56], "O75": [10.78, 9.76, 3.89], "O79": [2.34, 5.2, 7.99], "O80": [9.17, 6.4, 4.66], "O82": [3.59, 2.92, -0.56], "O84": [7.72, 9.02, 4.96], "O86": [-1.12, 8.85, 6.74], "O88": [2.51, 8.06, 3.11], "O89": [1.16, 3.43, 0.16], "Si91": [2.24, 2.27, 0.08], "Si101": [6.84, 9.79, 6.07], "Si105": [2.68, 0.71, 2.69], "Si106": [0.69, 5.38, 7.77], "La108": [1.4, 8.54, 6.72]}}, {"charge": "−1", "unpaired_electrons": 0, "lowest_of_the_charges_tried_at_fermi_levels": "above 1.76 eV", "formation_energy_in_r2scan_ev": 3.92, "correction_included_in_hse06_ev": 0.17, "bonds_of_the_added_La": "O at 2.22, O at 2.27, O at 2.37, O at 2.39, O at 2.42, O at 2.56 Å", "unpaired_electrons_tried_in_either_method": [0], "starts": {"HSE06": 1, "r²SCAN": 8}, "largest_force_ev_per_angstrom": 0.029, "relaxed_positions_of_atoms_that_moved_over_0.15_angstrom": {"Hf3": [9.79, 8.63, 4.63], "Hf12": [9.38, 9.04, 8.44], "Hf16": [0.81, 0.23, 4.91], "O19": [7.05, 0.11, 6.26], "O20": [0.59, 9.56, 4.97], "O28": [9.36, 2.11, 8.26], "O43": [5.45, 9.16, 5.83], "O48": [11.23, 3.75, 7.26], "O49": [0.41, 6.45, 6.67], "O53": [11.26, 1.55, 3.69], "O56": [3.55, 7.57, 6.95], "O57": [9.55, 10.14, 0.21], "O62": [5.06, 6.65, 5.06], "O64": [10.43, 7.85, 9.74], "O71": [0.22, 5.77, 9.24], "O72": [5.95, 7.25, 7.53], "O75": [10.16, 10.28, 3.34], "O80": [9.19, 6.66, 4.56], "O81": [10.7, 4.31, 4.08], "O84": [7.95, 9.19, 4.92], "O86": [-1.16, 8.81, 6.81], "Si101": [6.95, 9.79, 6.0], "Si106": [0.71, 5.36, 7.75], "Si107": [9.65, 3.47, 7.44], "La108": [1.38, 8.5, 6.75]}}]}